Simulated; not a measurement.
{"material": "amorphous SiO₂/largely crystalline HfO₂ with an oxide layer of 75% Na and 25% Tb", "family": "dipole layers between amorphous silica and largely crystalline hafnia", "design": {"dopant": "Na", "codopant": "Tb", "share": 25}, "added_cations_1e14_per_cm2": {"Na": 5.44, "Tb": 1.81}, "method": "Learned potentials made this structure. NEP89 quenched the two films, and PET-MAD relaxed them, and then, with every mass set to 25 u, melted the middle of the stack at 5000 K, held it at 3200 K for 4.5 ps, cooled it to 1400 K in 9 ps and then to 100 K, and relaxed it. r²SCAN in our DFT code at 500 eV (PAW, Γ point, dipole correction) then relaxed it for up to 12 steps, towards 0.12 eV/Å. Atoms tagged 0 stayed where the potentials put them, and those tagged 2 moved as one body. The undoped stacks' and crystalline oxides' values were calculated beforehand in our DFT code, with the same PAW files. A threshold shift is the vacuum step of a blank, which is the same stack with a layer of HfO₂, less this stack's. The learned potential is poor for open 4f shells, so it melted Y in place of Tb, and only the DFT relaxation tells the two apart. There Tb is trivalent, with its 4f electrons held in the core, so their levels are left out of the gap.", "check_against_measurements": "This method missed its check: for six elements, differences between mean shifts were 0.32 V off, where 0.25 was allowed and predicting no change gives 0.44. That supports a large change's direction, and not its size. The other quantities are unchecked. No measured shift was compared for Na. No measured shift was compared for Tb.", "limits": "There is no silicon channel, gate metal or fixed charge, and the layer was put at the interface by hand. The potentials have no explicit long-range electrostatics. PET-MAD's energies favour large dipoles more than r²SCAN's do, so it probably exaggerates differences between layers. The slab's free faces can set its gap. The melt's height is fixed by an assumed volume for each oxide, which the added thickness mostly repeats.", "note": "This is one small glass. Its step scatters from glass to glass by 0.6 to 1.2 V, depending on the layer, so only the mean of many is a prediction. A state's shares are as our DFT code divides it among the atoms, and another division would give other shares.", "caution": "Some of these results are doubtful; see the notes after them.", "zero_of_the_shifts": "The blank only adds HfO₂ to HfO₂, which should shift nothing, yet its vacuum step lies 0.26 ± 0.05 V from that of the stack with no layer, for an unknown cause. So the zero of these shifts is unsure by about that much, and those from the blank were mostly more negative than the measured ones.", "threshold_shift_of_all_cells_V": {"mean": -1.317, "standard_error": 0.083, "cells": 126, "mean_from_the_stack_with_no_layer": -1.059}, "r2SCAN": {"vacuum_step_hafnia_less_silica_eV": 0.489, "slab_gap_eV": 3.793, "highest_filled_state_shares": {"Si": 0.0, "O": 0.96, "Hf": 0.03, "Na": 0.0, "Tb": 0.01}, "lowest_empty_state_shares": {"Si": 0.2, "O": 0.73, "Hf": 0.0, "Na": 0.07, "Tb": 0.0}, "threshold_shift_V": -2.794, "largest_force_left_eV_per_angstrom": 0.484, "dopants": {"Na": {"effective_coordination_number": 4.63, "oxygen_bond_angstrom": 2.346, "share_of_its_oxygens_on_Si": 0.74, "share_of_its_oxygens_on_Hf": 0.55}, "Tb": {"effective_coordination_number": 4.8, "oxygen_bond_angstrom": 2.24, "share_of_its_oxygens_on_Si": 0.3, "share_of_its_oxygens_on_Hf": 0.9}}, "Si_O_Si_bridges": 40, "oxygens_on_one_Si": 16, "O_O_bonds": 0}, "structure_from_the_learned_potentials": {"cell_angstrom": [10.5, 10.5, 28.0], "elements": "Si O Si Si Si O O Si O O Si O O O O O Si O Si O O O O Si O Si Si O O O O Si O O O Si Si Si O O O Si Si Si Si O Si O O O O O O Si O O Si O O O O O O O O O Si O O Si O O Hf Hf O O O O Hf O Hf O O O O O O O Hf O O O O Hf Hf O O O Hf Hf O O Hf Hf O O O Hf O O O O O O O Hf Hf O Hf O O O O O O O O Hf O Hf O Hf Hf O O Hf O Hf O Hf O Hf Hf O O Na Na Na Na Na Na Tb O O O O Tb O", "tags": "00010100000110000111010101100011010000111011011010101100001101001110101121222121112211121121222212212221221122112221221111221112121121122122111111111111111111", "positions_angstrom": [[4.517, 4.554, 6.024], [3.075, 4.313, 6.718], [4.161, 9.939, 6.042], [6.661, 9.239, 12.031], [8.043, 7.101, 6.107], [4.244, 0.562, 10.059], [4.951, 3.144, 5.368], [3.866, 0.668, 8.522], [1.1, 3.578, 8.385], [8.564, 9.489, 8.473], [5.426, 1.963, 6.385], [9.885, 10.334, 10.992], [3.107, 0.872, 12.321], [9.339, 2.092, 8.113], [1.422, 2.11, 6.277], [8.844, 5.83, 5.511], [1.598, 0.598, 6.858], [6.767, 7.845, 14.857], [4.626, 0.956, 11.678], [7.286, 9.693, 10.563], [9.036, 8.365, 6.169], [5.733, 5.133, 11.868], [6.899, 2.22, 6.951], [10.448, 2.593, 14.077], [2.257, 0.732, 8.336], [5.357, 6.447, 11.084], [8.858, 9.485, 10.13], [7.51, 6.721, 7.605], [4.508, 1.939, 7.739], [8.569, 0.456, 6.216], [1.227, 7.456, 11.223], [10.116, 7.307, 11.521], [5.689, 4.797, 7.131], [1.638, 4.891, 11.465], [2.621, 10.382, 5.822], [6.006, 6.187, 7.904], [9.541, 4.578, 6.226], [8.461, 1.982, 6.732], [6.172, 7.704, 11.732], [3.735, 6.667, 11.03], [9.256, 7.915, 10.305], [9.264, 9.726, 7.006], [4.404, 2.386, 15.49], [2.332, 6.381, 11.806], [1.624, 3.633, 6.832], [1.413, 10.057, 13.845], [2.431, 0.821, 13.818], [5.227, 0.574, 5.57], [5.788, 6.353, 9.48], [0.638, 4.596, 5.967], [5.483, 2.223, 11.956], [5.017, 7.252, 7.183], [9.772, 7.91, 12.969], [5.359, 7.322, 15.379], [9.304, 4.631, 7.86], [4.519, 5.859, 5.034], [5.155, 7.275, 5.556], [0.322, 10.137, 7.05], [5.784, 2.677, 14.699], [5.4, 7.357, 17.042], [6.736, 7.377, 5.172], [10.457, 3.524, 15.363], [4.384, 8.617, 5.135], [4.37, 9.854, 7.681], [9.674, 5.76, 11.539], [9.968, 3.506, 10.324], [0.061, 4.43, 11.528], [8.979, 3.137, 5.71], [2.503, 6.485, 13.387], [10.008, 3.449, 8.745], [4.788, 2.515, 17.1], [10.242, 3.617, 12.841], [3.553, 2.753, 21.446], [1.979, 6.651, 18.6], [8.796, 1.342, 20.961], [3.555, 1.381, 22.921], [1.806, 3.871, 21.144], [3.498, 2.669, 19.306], [0.054, 2.756, 21.442], [7.035, 2.098, 19.249], [3.101, 3.982, 17.512], [3.617, 1.007, 14.969], [5.302, 1.342, 20.96], [3.551, 6.641, 22.892], [1.716, 8.312, 17.094], [9.646, 9.25, 15.455], [0.374, 10.488, 18.484], [1.808, 9.128, 21.132], [5.408, 6.494, 18.874], [5.654, 10.45, 17.528], [7.054, 4.201, 22.965], [9.443, 1.357, 13.927], [3.55, 4.199, 22.966], [0.057, 8.011, 21.413], [5.302, 5.349, 22.53], [8.802, 3.868, 21.15], [5.304, 10.078, 12.239], [3.559, 9.437, 22.951], [8.806, 0.086, 22.538], [10.111, 8.881, 17.448], [5.301, 3.869, 21.154], [0.056, 4.201, 22.959], [7.056, 8.008, 21.417], [2.129, 7.238, 15.286], [0.053, 6.641, 22.884], [5.299, 6.596, 20.938], [6.831, 5.203, 18.683], [5.987, 4.489, 13.734], [5.311, 9.126, 21.135], [1.806, 6.601, 20.934], [0.369, 6.508, 15.209], [3.431, 3.664, 15.443], [7.051, 1.383, 22.922], [0.058, 9.438, 22.951], [0.056, 1.382, 22.912], [8.854, 1.105, 18.836], [3.558, 8.008, 21.414], [7.051, 6.641, 22.893], [10.396, 3.461, 17.362], [3.59, 7.846, 19.207], [0.003, 2.472, 19.327], [2.771, 5.987, 16.641], [8.798, 6.597, 20.935], [7.06, 9.438, 22.956], [9.145, 4.888, 17.652], [8.702, 7.414, 17.09], [8.502, 9.835, 18.156], [1.805, 5.349, 22.523], [7.02, 7.722, 19.374], [7.051, 2.755, 21.447], [7.727, 4.938, 14.274], [8.52, 6.373, 18.779], [8.803, 5.349, 22.525], [3.774, 5.313, 18.864], [5.057, 5.839, 14.792], [5.309, 0.087, 22.539], [1.809, 1.344, 20.959], [9.793, 9.871, 13.628], [8.806, 9.126, 21.133], [1.809, 0.087, 22.536], [0.05, 7.499, 19.091], [1.807, 1.277, 18.901], [5.167, 1.348, 18.775], [8.947, 2.086, 17.171], [1.782, 2.4, 17.254], [7.197, 1.475, 13.321], [7.246, 9.413, 16.415], [6.142, 8.877, 8.848], [7.195, 3.57, 17.148], [1.575, 0.038, 10.766], [1.8, 4.489, 14.266], [3.964, 9.148, 17.363], [1.308, 4.764, 18.272], [4.029, 8.292, 15.196], [7.775, 9.708, 13.087], [1.507, 2.145, 13.876], [8.762, 6.766, 14.923], [3.416, 0.143, 18.816]]}, "structure_after_r2SCAN": {"cell_angstrom": [10.5, 10.5, 28.0], "elements": "Si O Si Si Si O O Si O O Si O O O O O Si O Si O O O O Si O Si Si O O O O Si O O O Si Si Si O O O Si Si Si Si O Si O O O O O O Si O O Si O O O O O O O O O Si O O Si O O Hf Hf O O O O Hf O Hf O O O O O O O Hf O O O O Hf Hf O O O Hf Hf O O Hf Hf O O O Hf O O O O O O O Hf Hf O Hf O O O O O O O O Hf O Hf O Hf Hf O O Hf O Hf O Hf O Hf Hf O O Na Na Na Na Na Na Tb O O O O Tb O", "tags": "00010100000110000111010101100011010000111011011010101100001101001110101121222121112211121121222212212221221122112221221111221112121121122122111111111111111111", "positions_angstrom": [[4.517, 4.554, 6.024], [3.075, 4.313, 6.718], [4.161, 9.939, 6.042], [6.402, 9.18, 12.003], [8.043, 7.101, 6.107], [4.304, 0.532, 10.043], [4.951, 3.144, 5.368], [3.866, 0.668, 8.522], [1.1, 3.578, 8.385], [8.564, 9.489, 8.473], [5.426, 1.963, 6.385], [9.746, 9.881, 11.113], [2.884, 0.421, 12.192], [9.339, 2.092, 8.113], [1.422, 2.11, 6.277], [8.844, 5.83, 5.511], [1.598, 0.598, 6.858], [6.292, 7.052, 14.74], [4.348, 0.949, 11.678], [7.142, 9.518, 10.56], [9.036, 8.365, 6.169], [5.648, 5.191, 11.878], [6.899, 2.22, 6.951], [10.125, 2.152, 13.963], [2.257, 0.732, 8.336], [5.073, 6.373, 11.044], [8.697, 9.229, 10.117], [7.51, 6.721, 7.605], [4.508, 1.939, 7.739], [8.569, 0.456, 6.216], [0.911, 7.099, 11.066], [9.784, 6.957, 11.4], [5.689, 4.797, 7.131], [1.364, 4.559, 11.512], [2.621, 10.382, 5.822], [6.006, 6.187, 7.904], [9.541, 4.578, 6.226], [8.461, 1.982, 6.732], [5.513, 7.877, 11.557], [3.43, 6.342, 10.923], [8.942, 7.61, 10.185], [9.264, 9.726, 7.006], [3.916, 1.871, 15.441], [2.033, 6.071, 11.738], [1.624, 3.633, 6.832], [1.109, 9.616, 13.605], [2.086, 0.398, 13.643], [5.227, 0.574, 5.57], [5.646, 6.323, 9.463], [0.638, 4.596, 5.967], [4.723, 2.452, 11.996], [5.017, 7.252, 7.183], [9.465, 7.486, 12.867], [4.855, 6.558, 15.249], [9.304, 4.631, 7.86], [4.519, 5.859, 5.034], [5.155, 7.275, 5.556], [0.322, 10.137, 7.05], [5.283, 2.198, 14.67], [4.921, 6.54, 16.922], [6.736, 7.377, 5.172], [10.134, 2.982, 15.307], [4.384, 8.617, 5.135], [4.37, 9.854, 7.681], [9.357, 5.407, 11.403], [9.874, 3.219, 10.286], [-0.216, 4.115, 11.552], [8.979, 3.137, 5.71], [2.169, 6.258, 13.296], [10.008, 3.449, 8.745], [4.276, 1.905, 17.049], [9.875, 3.281, 12.82], [2.98, 2.056, 21.347], [1.419, 5.997, 18.541], [8.223, 0.645, 20.861], [2.982, 0.684, 22.821], [1.233, 3.174, 21.044], [2.916, 1.99, 19.211], [-0.519, 2.059, 21.342], [6.461, 1.44, 19.15], [2.49, 3.311, 17.472], [3.183, 0.498, 14.856], [4.728, 0.645, 20.861], [2.978, 5.943, 22.792], [1.173, 7.706, 17.047], [9.457, 8.76, 15.41], [-0.224, 9.831, 18.513], [1.235, 8.43, 21.033], [4.878, 5.73, 18.795], [5.134, 9.793, 17.446], [6.48, 3.504, 22.865], [9.157, 0.892, 13.859], [2.977, 3.501, 22.867], [-0.516, 7.314, 21.313], [4.728, 4.652, 22.431], [8.229, 3.171, 21.05], [5.393, 10.392, 12.307], [2.986, 8.74, 22.851], [8.233, -0.611, 22.439], [9.588, 8.295, 17.384], [4.728, 3.172, 21.055], [-0.518, 3.504, 22.86], [6.483, 7.31, 21.317], [1.596, 6.699, 15.265], [-0.52, 5.944, 22.785], [4.726, 5.899, 20.839], [6.346, 4.494, 18.665], [5.554, 3.893, 13.436], [4.738, 8.428, 21.036], [1.233, 5.903, 20.835], [-0.046, 5.827, 14.882], [2.869, 3.077, 15.445], [6.478, 0.686, 22.822], [-0.515, 8.741, 22.851], [-0.518, 0.685, 22.812], [8.274, 0.482, 18.728], [2.984, 7.311, 21.314], [6.478, 5.944, 22.793], [9.813, 2.841, 17.266], [3.062, 7.151, 19.123], [-0.586, 1.841, 19.214], [2.195, 5.399, 16.593], [8.224, 5.9, 20.836], [6.487, 8.741, 22.856], [8.553, 4.321, 17.353], [8.222, 6.817, 16.964], [7.939, 9.224, 18.028], [1.232, 4.652, 22.424], [6.46, 7.032, 19.232], [6.478, 2.058, 21.348], [7.294, 4.132, 14.149], [7.991, 5.734, 18.659], [8.23, 4.652, 22.426], [3.204, 4.622, 18.802], [4.512, 5.117, 14.58], [4.735, -0.61, 22.44], [1.236, 0.647, 20.859], [9.506, 9.392, 13.583], [8.233, 8.429, 21.034], [1.236, -0.61, 22.437], [-0.518, 6.83, 19.011], [1.238, 0.601, 18.814], [4.602, 0.684, 18.683], [8.36, 1.469, 17.039], [1.186, 1.731, 17.181], [6.942, 0.761, 14.359], [6.61, 8.399, 16.552], [5.609, 8.738, 9.178], [6.596, 2.95, 17.041], [1.443, -1.093, 11.139], [1.574, 4.062, 14.034], [3.486, 8.424, 17.318], [0.708, 4.13, 18.194], [3.584, 7.617, 15.149], [7.458, 9.243, 13.172], [1.177, 1.734, 13.617], [8.297, 5.925, 14.889], [2.846, -0.522, 18.678]]}, "notes_on_the_results": {"known_limit": "Where our DFT code holds a lanthanide's 4f shell in the core, it uses pslibrary's PAW files with an added f projector. That projector was set by agreement with VASP, so a repeat in VASP isn't wholly independent. "}, "run_times": ["melt and quench of 2 cells with the learned potential PET-MAD, 64 runs (158 atoms): 2,491 to 6,196 s each on 4 vCPUs (AMD EPYC, Intel Xeon).", "r²SCAN relaxation in our DFT code, 127 runs (158 atoms): 100 to 1,220 s each on 16 vCPUs (AMD EPYC, Intel Xeon).", "HSE06 single point in our DFT code, 4 runs (158 atoms): 748 to 918 s each on 16 vCPUs (Intel Xeon)."]}